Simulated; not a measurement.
{"formula": "PaPu2F11", "space_group": "Ibam", "property": "magnetic ordering temperature, exchange couplings and magnons", "method": {"name": "r²SCAN+U (U = 1 eV on Pu) fit to collinear orders' energies, with a classical Monte Carlo", "program": "The DFT code and UppASD 6.0.2", "known_error": "Our tests had too few crystals with such spins to give its error."}, "notes": ["These values belong to the calculated collinear order, which may well not be the real one, and another order would have others.", "The couplings are from the energies of collinear orders, with the relaxed crystal held. 22 runs were made, in cells of up to 56 atoms. The k-meshes have 24 to 45 points.", "The Curie–Weiss temperature is much rougher than an ordering temperature, and can have the wrong sign where couplings compete.", "With the same couplings, quantum spins S would have mean-field and Curie–Weiss temperatures (S + 1)/S times as large as these classical ones.", "With a U the couplings and magnons may still be too strong. Classical spins order too low, which can hide that in the temperature.", "The remaining notes are on the crystal's structure and ground state.", "Few compounds of Pa have been made, so a missing competing phase is likelier than usual.", "The ground state's two gaps alone don't show whether spin–orbit coupling has inverted the bands.", "With spin–orbit coupling a gap in r²SCAN+U is usually too narrow, unless the bands are inverted, so it needn't be nearer the real one than the gap without.", "r²SCAN+U can choose the wrong magnetic order, or give one to a crystal that really has none."], "caution": "The crystal's structure or ground state is in some doubt; see the notes after the results.", "structure": {"cell": {"a": 8.432, "b": 10.767, "c": 11.132}, "sites": [["Pa", "4a", 0, 0, 0.25], ["Pu", "8j", 0.1401, 0.3188, 0], ["F", "4d", 0.5, 0, 0], ["F", "8j", 0.1271, 0.7186, 0], ["F", "16k", 0.0866, 0.162, 0.1456], ["F", "16k", 0.2039, 0.0647, 0.3591]], "relaxed_in": "r²SCAN+U (U = 1 eV on Pu)", "starting_structure": "a calculated one from the Alexandria database"}, "values": {"curie_temperature_K": null}, "ground_state": {"method": "r²SCAN+U", "program": "dft", "energy_above_hull_meV_per_atom": 83, "magnetic_order": "ferromagnetic", "kind_of_order_is_decided_in_this_method": false}, "notes_on_the_results": {"notes": ["Because of the f moments of Pu, none of the figures below is given as a value.", "They are fitted to E = −Σ J e·e over pairs of unit vectors, so a positive J favours parallel spins. There are 15 couplings, out to 8.8 Å, which take in those of longer bonds. Of the couplings, 1 is too small to tell from none, and taken as none. The fit misses the energies by 0.00 meV per spin, where those energies span 3.2 meV per spin. The spins are Pu 5.0 μB, by the orders' net moments. Spin–orbit coupling is left out, and the functional describes the f moments of Pu badly, so what follows may be far from the truth.", "The chief couplings in meV, each with the first atom's number of such neighbours: Pu–Pu +1.23 (2 at 4.47 Å), +0.06 (1 at 4.56 Å), +0.09 (2 at 5.69 Å), +0.13 (2 at 6.05 Å), +0.05 (2 at 6.05 Å), +0.04 (2 at 6.80 Å), +0.12 (1 at 7.22 Å), +0.13 (1 at 7.26 Å), +0.03 (2 at 8.24 Å), +0.03 (2 at 8.43 Å), 0.00 (2 at 8.50 Å), 0.00 (2 at 8.74 Å), +0.04 (4 at 8.82 Å), +0.05 (2 at 8.84 Å).", "All of one atom's couplings add up to: Pu +3.78 meV.", "In the model this order is stable against every small turn, so no spiral, canting or other order lies lower.", "In a classical Monte Carlo (UppASD) it orders at 9.9 K, against 15 K in mean field. The Curie–Weiss temperature is +15 K for these classical spins.", "Magnons, by UppASD's linear spin-wave theory without anisotropy: their band is 2.6 meV wide, and the stiffness D of ħω = Dq² is 6.5 meV Å², the geometric mean of three principal values that run from 4.7 to 12. That is an exchange stiffness A of 0.10 pJ/m.", "The remaining notes are on the crystal's structure and ground state.", "The ground state's moments on plutonium are the spins alone, without the orbital moments that spin–orbit coupling brings. The real moments on plutonium, and their order, may be quite different, or they may vanish.", "The magnetic order is undecided, since the lowest states are too close to rank with confidence.", "The gap depends on the order: in r²SCAN+U and on the same k-points, another state, with opposed spins and no net moment, has a gap that is 0.06 eV wider."]}, "run_times": {"this_property": ["r²SCAN+U single point, 22 runs (spin-polarised): from 83 s (28 atoms, 45 k-points) to 16 min (56 atoms, 30 k-points) on 16 vCPUs (Intel Xeon), summing to 1.9 h.", "UppASD, classical Heisenberg Monte Carlo temperature scan with the model's ground state and spin waves (4 spins and 54 couplings per cell, supercells of some thousands of spins): 20 s on 16 vCPUs (AMD EPYC).", "Together these used 31 vCPU-hours."]}}